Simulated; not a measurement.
{"material": "monolayer WSSe (Se side down) on Bi(0001)", "family": "contacts to monolayer semiconductors", "design": {"channel": "Se-down-WSSe", "contact": "Bi", "face": null}, "system": "monolayer WSSe (Se side down) on Bi(0001)", "channel": "WSSe (Se side down)", "contact": "Bi", "contact_structure": "arsenic type", "contact_face": "(0001)", "method": "One unstrained sheet on a slab of the contact, relaxed in r²SCAN+rVV10 by our DFT code, with 0.1 eV of Gaussian smearing, from a structure that the learned potential PET-MAD had chosen and relaxed. The free sheet's HSE06 band edges, with spin–orbit shifts from r²SCAN in VASP, are placed by the electrostatic potential at the sheet's innermost atoms. The values are the cells' weighted mean.", "check_against_measurements": {"summary": "Against published spectra of 18 monolayers on clean conductors (such as those of Bruix et al.), hole barriers were 0.20 eV off (root mean square, and 0.64 at worst), and the change from one channel to another 0.13 eV off, while three monolayer transistors' electron barriers (Xing et al. and Liu et al.) were 0.16 to 0.63 eV under the calculated ones. The change from one contact to another is much less sure: in those spectra it was 0.23 eV off, no better than predicting no change (0.20), and in devices, mostly of thicker flakes that were calculated as one sheet, it was 0.34 eV off against 0.42, a gain that rests on one laboratory's series, with only 5 of 14 large calculated changes measured at half their size or more. One more measured contact gave no result, as its relaxation didn't settle. A later comparison, with one spectrum each of MoSSe, WSSe, PtTe₂, phosphorene, arsenene and PbI₂ (such as that of Sakano et al.), was worse: their hole barriers were 0.38 eV off (0.73 for phosphorene), and a change of channel 0.41 eV, against 0.73 for predicting none. Beyond those, only the dichalcogenides of Mo and W, PtSe₂, InSe and GaSe were compared. The other properties, the metallic compounds and most of the other contacts weren't.", "properties": {"electron barrier": {"bar": "missed, with an error of 0.23 eV in a change of contact in spectra, against 0.20 for predicting no change, though it met the bar in devices and, over all the spectra, for a change of channel", "least_change_taken_as_resolved": "0.45 eV"}, "hole barrier": {"bar": "missed, with an error of 0.23 eV in a change of contact in spectra, against 0.20 for predicting no change, though it met the bar in devices and, over all the spectra, for a change of channel", "least_change_taken_as_resolved": "0.45 eV"}}, "failed": {"a barrier's change between two contacts, against spectra": "an error in a change of 0.23 eV, against a bar of 0.40 and 0.20 for predicting no change, though it beat that against devices"}}, "limits": "This is an ideal, clean and static contact to an undoped sheet, unlike a metal that is evaporated straight onto one. The free sheet's edges are moved rigidly, which leaves out the contact's screening of the gap and the mixing of their states. Barriers read from transistors can be far lower. Only pure Fe, Co and Ni have spin, and no charge density wave is looked for, though a contact's free top layer can relax into one. The sheet can shift one thin slab's work function by up to about 0.3 eV.", "notes": ["its edges are moved with the potential at its middle, so once carriers enter a band that lies on one side, the barriers can be off by about 0.3 eV"], "definitions": "The electron barrier is the sheet's conduction edge less the Fermi level, and the hole barrier the Fermi level less its valence edge. The spacing is between the two facing planes of atoms. The work of separation parts the two without letting either relax.", "free_sheet": {"structure": "Janus 2H", "lattice_A": [3.233, 3.233], "ionisation_energy_eV": 5.216, "electron_affinity_eV": 3.286}, "values": {"electron_barrier_eV": 0.549, "hole_barrier_eV": 1.381, "work_function_of_slab_underside_eV": 3.906, "vacuum_level_change_on_adding_sheet_eV": 0.655, "rigid_work_of_separation_J_per_m2": 0.269, "spacing_between_outer_planes_A": 3.511}, "cells": [{"contact_thickness": "6 planes", "contact_strains": [-0.0252, -0.0252], "area_A2": 117.67, "weight": 0.5, "values": {"electron_barrier_eV": 0.533, "hole_barrier_eV": 1.397, "work_function_of_slab_underside_eV": 3.891, "vacuum_level_change_on_adding_sheet_eV": 0.654, "rigid_work_of_separation_J_per_m2": 0.269, "spacing_between_outer_planes_A": 3.503}, "largest_force_eV_per_A": 0.025, "structure_from_learned_potential": {"cell_A": [[-3.233, 11.199, 0.0], [-8.082, -8.4, 0.0], [0.0, 0.0, 30.989]], "symbols": ["W", "S", "Se", "W", "S", "Se", "W", "S", "Se", "W", "S", "Se", "W", "S", "Se", "W", "S", "Se", "W", "S", "Se", "W", "S", "Se", "W", "S", "Se", "W", "S", "Se", "W", "S", "Se", "W", "S", "Se", "W", "S", "Se", "Bi", "Bi", "Bi", "Bi", "Bi", "Bi", "Bi", "Bi", "Bi", "Bi", "Bi", "Bi", "Bi", "Bi", "Bi", "Bi", "Bi", "Bi", "Bi", "Bi", "Bi", "Bi", "Bi", "Bi", "Bi", "Bi", "Bi", "Bi", "Bi", "Bi", "Bi", "Bi", "Bi", "Bi", "Bi", "Bi", "Bi", "Bi", "Bi", "Bi", "Bi", "Bi"], "positions_A": [[-11.554, -1.922, 22.425], [-11.562, -0.058, 23.957], [-11.545, -0.051, 20.728], [-13.173, 0.878, 22.421], [-13.167, 2.738, 23.961], [-13.178, 2.751, 20.734], [-14.789, 3.675, 22.446], [-14.781, 5.544, 23.974], [-14.796, 5.537, 20.749], [-9.941, 0.88, 22.442], [-9.945, 2.746, 23.97], [-9.925, 2.744, 20.746], [-11.556, 3.678, 22.43], [-11.555, 5.544, 23.96], [-11.554, 5.543, 20.73], [-13.171, 6.476, 22.432], [-13.177, 8.343, 23.962], [-13.166, 8.345, 20.735], [-8.321, 3.679, 22.45], [-8.322, 5.552, 23.964], [-8.318, 5.534, 20.738], [-9.939, 6.477, 22.429], [-9.94, 8.338, 23.966], [-9.94, 8.351, 20.738], [-11.557, 9.277, 22.44], [-11.565, 11.139, 23.982], [-11.544, 11.154, 20.761], [-5.087, 3.677, 22.451], [-5.088, 5.552, 23.962], [-5.086, 5.529, 20.734], [-6.704, 6.476, 22.426], [-6.701, 8.341, 23.957], [-6.713, 8.344, 20.728], [-8.324, 9.274, 22.439], [-8.316, 11.135, 23.983], [-8.333, 11.15, 20.763], [-9.939, 12.077, 22.469], [-9.938, 13.95, 23.989], [-9.934, 13.934, 20.772], [-0.005, -0.003, 17.301], [-2.524, 3.604, 17.3], [-4.373, -0.418, 17.28], [-6.236, -4.406, 17.294], [-5.083, 7.197, 17.324], [-6.944, 3.211, 17.284], [-8.789, -0.822, 17.289], [-6.702, 0.659, 15.646], [-9.252, 4.263, 15.624], [-3.016, 8.66, 15.648], [-4.843, 4.67, 15.654], [-8.539, -3.342, 15.62], [-2.306, 1.068, 15.638], [-4.148, -2.955, 15.638], [-9.006, 1.733, 13.007], [-8.313, -5.866, 13.007], [-2.078, -1.467, 13.007], [-7.159, 5.733, 13.007], [-2.771, 6.133, 13.007], [-4.619, 2.133, 13.007], [-6.466, -1.867, 13.007], [-4.388, -0.4, 11.346], [-6.928, 3.2, 11.346], [-8.775, -0.8, 11.346], [-2.54, 3.6, 11.346], [-6.235, -4.4, 11.346], [0.0, 0.0, 11.346], [-5.08, 7.2, 11.346], [-6.697, 0.667, 8.667], [-9.237, 4.266, 8.667], [-3.002, 8.666, 8.667], [-4.85, 4.666, 8.667], [-8.544, -3.333, 8.667], [-2.309, 1.067, 8.667], [-4.157, -2.933, 8.667], [-2.078, -1.467, 7.0], [-4.619, 2.133, 7.0], [-6.466, -1.867, 7.0], [-8.313, -5.866, 7.0], [-7.159, 5.733, 7.0], [-9.006, 1.733, 7.0], [-2.771, 6.133, 7.0]]}, "structure_after_dft": {"cell_A": [[-3.233, 11.199, 0.0], [-8.082, -8.4, 0.0], [0.0, 0.0, 30.989]], "symbols": ["W", "S", "Se", "W", "S", "Se", "W", "S", "Se", "W", "S", "Se", "W", "S", "Se", "W", "S", "Se", "W", "S", "Se", "W", "S", "Se", "W", "S", "Se", "W", "S", "Se", "W", "S", "Se", "W", "S", "Se", "W", "S", "Se", "Bi", "Bi", "Bi", "Bi", "Bi", "Bi", "Bi", "Bi", "Bi", "Bi", "Bi", "Bi", "Bi", "Bi", "Bi", "Bi", "Bi", "Bi", "Bi", "Bi", "Bi", "Bi", "Bi", "Bi", "Bi", "Bi", "Bi", "Bi", "Bi", "Bi", "Bi", "Bi", "Bi", "Bi", "Bi", "Bi", "Bi", "Bi", "Bi", "Bi", "Bi", "Bi"], "positions_A": [[-11.553, -1.92, 22.422], [-11.561, -0.059, 23.959], [-11.541, -0.048, 20.723], [-13.168, 0.877, 22.422], [-13.157, 2.738, 23.963], [-13.179, 2.749, 20.729], [-14.783, 3.675, 22.455], [-14.77, 5.547, 23.978], [-14.8, 5.534, 20.75], [-9.937, 0.881, 22.448], [-9.945, 2.751, 23.974], [-9.917, 2.743, 20.744], [-11.551, 3.678, 22.424], [-11.55, 5.546, 23.949], [-11.552, 5.543, 20.713], [-13.168, 6.477, 22.424], [-13.175, 8.34, 23.958], [-13.164, 8.349, 20.723], [-8.316, 3.681, 22.457], [-8.32, 5.559, 23.963], [-8.312, 5.532, 20.73], [-9.935, 6.479, 22.42], [-9.94, 8.335, 23.965], [-9.937, 8.359, 20.733], [-11.555, 9.278, 22.442], [-11.568, 11.135, 23.994], [-11.536, 11.162, 20.771], [-5.083, 3.678, 22.462], [-5.083, 5.558, 23.966], [-5.087, 5.527, 20.733], [-6.7, 6.479, 22.426], [-6.695, 8.341, 23.96], [-6.712, 8.349, 20.724], [-8.32, 9.276, 22.446], [-8.307, 11.132, 23.999], [-8.337, 11.156, 20.777], [-9.936, 12.078, 22.493], [-9.935, 13.958, 24.006], [-9.929, 13.927, 20.786], [-0.012, 0.015, 17.248], [-2.511, 3.612, 17.236], [-4.36, -0.407, 17.237], [-6.255, -4.401, 17.236], [-5.084, 7.208, 17.266], [-6.948, 3.237, 17.216], [-8.797, -0.838, 17.23], [-6.701, 0.663, 15.61], [-9.263, 4.278, 15.556], [-3.017, 8.675, 15.59], [-4.832, 4.685, 15.588], [-8.539, -3.34, 15.534], [-2.306, 1.078, 15.565], [-4.156, -2.947, 15.584], [-9.006, 1.733, 12.986], [-8.313, -5.866, 12.986], [-2.078, -1.467, 12.986], [-7.159, 5.733, 12.986], [-2.771, 6.133, 12.986], [-4.619, 2.133, 12.986], [-6.466, -1.867, 12.986], [-4.388, -0.4, 11.334], [-6.928, 3.2, 11.334], [-8.775, -0.8, 11.334], [-2.54, 3.6, 11.334], [-6.235, -4.4, 11.334], [0.0, 0.0, 11.334], [-5.08, 7.2, 11.334], [-6.697, 0.667, 8.742], [-9.237, 4.266, 8.742], [-3.002, 8.666, 8.742], [-4.85, 4.666, 8.742], [-8.544, -3.333, 8.742], [-2.309, 1.067, 8.742], [-4.157, -2.933, 8.742], [-2.078, -1.467, 7.086], [-4.619, 2.133, 7.086], [-6.466, -1.867, 7.086], [-8.313, -5.866, 7.086], [-7.159, 5.733, 7.086], [-9.006, 1.733, 7.086], [-2.771, 6.133, 7.086]]}}, {"contact_thickness": "8 planes", "contact_strains": [-0.0252, -0.0252], "area_A2": 117.67, "weight": 0.5, "values": {"electron_barrier_eV": 0.566, "hole_barrier_eV": 1.364, "work_function_of_slab_underside_eV": 3.921, "vacuum_level_change_on_adding_sheet_eV": 0.657, "rigid_work_of_separation_J_per_m2": 0.269, "spacing_between_outer_planes_A": 3.519}, "largest_force_eV_per_A": 0.039, "structure_from_learned_potential": {"cell_A": [[-3.233, 11.199, 0.0], [-8.082, -8.4, 0.0], [0.0, 0.0, 35.293]], "symbols": ["W", "S", "Se", "W", "S", "Se", "W", "S", "Se", "W", "S", "Se", "W", "S", "Se", "W", "S", "Se", "W", "S", "Se", "W", "S", "Se", "W", "S", "Se", "W", "S", "Se", "W", "S", "Se", "W", "S", "Se", "W", "S", "Se", "Bi", "Bi", "Bi", "Bi", "Bi", "Bi", "Bi", "Bi", "Bi", "Bi", "Bi", "Bi", "Bi", "Bi", "Bi", "Bi", "Bi", "Bi", "Bi", "Bi", "Bi", "Bi", "Bi", "Bi", "Bi", "Bi", "Bi", "Bi", "Bi", "Bi", "Bi", "Bi", "Bi", "Bi", "Bi", "Bi", "Bi", "Bi", "Bi", "Bi", "Bi", "Bi", "Bi", "Bi", "Bi", "Bi", "Bi", "Bi", "Bi", "Bi", "Bi", "Bi", "Bi", "Bi", "Bi", "Bi"], "positions_A": [[-11.557, -1.908, 26.727], [-11.565, -0.044, 28.259], [-11.548, -0.038, 25.03], [-13.176, 0.891, 26.722], [-13.169, 2.752, 28.262], [-13.181, 2.765, 25.034], [-14.791, 3.689, 26.748], [-14.783, 5.558, 28.276], [-14.799, 5.551, 25.051], [-9.943, 0.893, 26.744], [-9.949, 2.76, 28.272], [-9.927, 2.757, 25.048], [-11.559, 3.692, 26.731], [-11.557, 5.557, 28.26], [-11.557, 5.557, 25.031], [-13.174, 6.49, 26.733], [-13.179, 8.356, 28.263], [-13.168, 8.359, 25.036], [-8.324, 3.692, 26.753], [-8.325, 5.566, 28.266], [-8.32, 5.546, 25.04], [-9.942, 6.49, 26.73], [-9.943, 8.351, 28.267], [-9.942, 8.365, 25.039], [-11.559, 9.29, 26.742], [-11.568, 11.151, 28.284], [-11.546, 11.168, 25.064], [-5.089, 3.691, 26.754], [-5.09, 5.566, 28.265], [-5.089, 5.542, 25.036], [-6.707, 6.49, 26.729], [-6.704, 8.354, 28.258], [-6.716, 8.357, 25.03], [-8.327, 9.287, 26.74], [-8.318, 11.148, 28.286], [-8.335, 11.164, 25.066], [-9.942, 12.09, 26.772], [-9.941, 13.964, 28.293], [-9.937, 13.947, 25.075], [-0.007, 0.003, 21.605], [-2.527, 3.61, 21.607], [-4.374, -0.412, 21.585], [-6.239, -4.399, 21.599], [-5.087, 7.205, 21.627], [-6.947, 3.215, 21.586], [-8.791, -0.818, 21.592], [-6.703, 0.663, 19.947], [-9.255, 4.27, 19.926], [-3.018, 8.666, 19.95], [-4.845, 4.677, 19.958], [-8.542, -3.338, 19.921], [-2.309, 1.075, 19.942], [-4.152, -2.948, 19.939], [-9.006, 1.733, 17.322], [-8.313, -5.866, 17.322], [-2.078, -1.467, 17.322], [-7.159, 5.733, 17.322], [-2.771, 6.133, 17.322], [-4.619, 2.133, 17.322], [-6.466, -1.867, 17.322], [-4.388, -0.4, 15.661], [-6.928, 3.2, 15.661], [-8.775, -0.8, 15.661], [-2.54, 3.6, 15.661], [-6.235, -4.4, 15.661], [0.0, 0.0, 15.661], [-5.08, 7.2, 15.661], [-6.697, 0.667, 13.013], [-9.237, 4.266, 13.013], [-3.002, 8.666, 13.013], [-4.85, 4.666, 13.013], [-8.544, -3.333, 13.013], [-2.309, 1.067, 13.013], [-4.157, -2.933, 13.013], [-2.078, -1.467, 11.352], [-4.619, 2.133, 11.352], [-6.466, -1.867, 11.352], [-8.313, -5.866, 11.352], [-7.159, 5.733, 11.352], [-9.006, 1.733, 11.352], [-2.771, 6.133, 11.352], [-4.388, -0.4, 8.671], [-6.928, 3.2, 8.671], [-8.775, -0.8, 8.671], [-2.54, 3.6, 8.671], [-6.235, -4.4, 8.671], [0.0, 0.0, 8.671], [-5.08, 7.2, 8.671], [-3.002, 8.666, 7.0], [-2.309, 1.067, 7.0], [-4.157, -2.933, 7.0], [-9.237, 4.266, 7.0], [-4.85, 4.666, 7.0], [-6.697, 0.667, 7.0], [-8.544, -3.333, 7.0]]}, "structure_after_dft": {"cell_A": [[-3.233, 11.199, 0.0], [-8.082, -8.4, 0.0], [0.0, 0.0, 35.293]], "symbols": ["W", "S", "Se", "W", "S", "Se", "W", "S", "Se", "W", "S", "Se", "W", "S", "Se", "W", "S", "Se", "W", "S", "Se", "W", "S", "Se", "W", "S", "Se", "W", "S", "Se", "W", "S", "Se", "W", "S", "Se", "W", "S", "Se", "Bi", "Bi", "Bi", "Bi", "Bi", "Bi", "Bi", "Bi", "Bi", "Bi", "Bi", "Bi", "Bi", "Bi", "Bi", "Bi", "Bi", "Bi", "Bi", "Bi", "Bi", "Bi", "Bi", "Bi", "Bi", "Bi", "Bi", "Bi", "Bi", "Bi", "Bi", "Bi", "Bi", "Bi", "Bi", "Bi", "Bi", "Bi", "Bi", "Bi", "Bi", "Bi", "Bi", "Bi", "Bi", "Bi", "Bi", "Bi", "Bi", "Bi", "Bi", "Bi", "Bi", "Bi", "Bi", "Bi"], "positions_A": [[-11.555, -1.907, 26.728], [-11.563, -0.045, 28.265], [-11.544, -0.035, 25.028], [-13.171, 0.891, 26.727], [-13.16, 2.751, 28.269], [-13.182, 2.763, 25.035], [-14.786, 3.689, 26.76], [-14.773, 5.56, 28.283], [-14.803, 5.548, 25.055], [-9.94, 0.894, 26.753], [-9.948, 2.764, 28.279], [-9.92, 2.757, 25.05], [-11.553, 3.692, 26.73], [-11.553, 5.559, 28.256], [-11.555, 5.557, 25.02], [-13.171, 6.491, 26.73], [-13.178, 8.354, 28.264], [-13.168, 8.362, 25.029], [-8.319, 3.694, 26.762], [-8.323, 5.573, 28.269], [-8.315, 5.546, 25.036], [-9.938, 6.492, 26.726], [-9.942, 8.349, 28.27], [-9.94, 8.372, 25.038], [-11.558, 9.292, 26.747], [-11.571, 11.148, 28.299], [-11.539, 11.175, 25.074], [-5.086, 3.692, 26.766], [-5.086, 5.572, 28.272], [-5.09, 5.541, 25.038], [-6.703, 6.493, 26.732], [-6.698, 8.355, 28.266], [-6.714, 8.362, 25.029], [-8.323, 9.29, 26.75], [-8.311, 11.146, 28.303], [-8.339, 11.17, 25.081], [-9.939, 12.091, 26.796], [-9.938, 13.97, 28.31], [-9.932, 13.941, 25.09], [-0.011, 0.015, 21.537], [-2.511, 3.613, 21.524], [-4.362, -0.405, 21.528], [-6.256, -4.4, 21.523], [-5.084, 7.208, 21.556], [-6.949, 3.235, 21.506], [-8.796, -0.837, 21.519], [-6.701, 0.664, 19.895], [-9.263, 4.278, 19.843], [-3.017, 8.675, 19.878], [-4.834, 4.686, 19.876], [-8.54, -3.339, 19.82], [-2.306, 1.078, 19.853], [-4.156, -2.945, 19.872], [-9.006, 1.733, 17.263], [-8.313, -5.866, 17.263], [-2.078, -1.467, 17.263], [-7.159, 5.733, 17.263], [-2.771, 6.133, 17.263], [-4.619, 2.133, 17.263], [-6.466, -1.867, 17.263], [-4.388, -0.4, 15.606], [-6.928, 3.2, 15.606], [-8.775, -0.8, 15.606], [-2.54, 3.6, 15.606], [-6.235, -4.4, 15.606], [0.0, 0.0, 15.606], [-5.08, 7.2, 15.606], [-6.697, 0.667, 13.027], [-9.237, 4.266, 13.027], [-3.002, 8.666, 13.027], [-4.85, 4.666, 13.027], [-8.544, -3.333, 13.027], [-2.309, 1.067, 13.027], [-4.157, -2.933, 13.027], [-2.078, -1.467, 11.372], [-4.619, 2.133, 11.372], [-6.466, -1.867, 11.372], [-8.313, -5.866, 11.372], [-7.159, 5.733, 11.372], [-9.006, 1.733, 11.372], [-2.771, 6.133, 11.372], [-4.388, -0.4, 8.774], [-6.928, 3.2, 8.774], [-8.775, -0.8, 8.774], [-2.54, 3.6, 8.774], [-6.235, -4.4, 8.774], [0.0, 0.0, 8.774], [-5.08, 7.2, 8.774], [-3.002, 8.666, 7.116], [-2.309, 1.067, 7.116], [-4.157, -2.933, 7.116], [-9.237, 4.266, 7.116], [-4.85, 4.666, 7.116], [-6.697, 0.667, 7.116], [-8.544, -3.333, 7.116]]}}], "notes_on_the_results": {"notes": ["the sheet is polar, so its ionisation energy and affinity are those of the side that faces the contact; on the free sheet's far side the vacuum level differs from that side's by +0.71 eV, in r²SCAN"]}, "run_times": ["starting structure from the learned potential PET-MAD, 2 runs (81 to 95 atoms): 44 to 45 s each on 16 vCPUs (AMD EPYC).", "r²SCAN+rVV10 relaxation in our DFT code, 2 runs (81 to 95 atoms): 365 to 1,094 s each on 16 vCPUs (AMD EPYC).", "r²SCAN+rVV10 single point in our DFT code, 2 runs (81 to 95 atoms): 114 to 303 s each on 60 vCPUs (AMD EPYC, Intel Xeon).", "r²SCAN+rVV10 single points on the whole and its two parts in our DFT code, 2 runs (81 to 95 atoms): 280 to 437 s each on 16 vCPUs (AMD EPYC, Intel Xeon)."]}